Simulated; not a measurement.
{"formula": "SrCu4P3", "space_group": "P4/mmm", "property": "electric field gradients and quadrupole couplings", "method": {"name": "r²SCAN", "program": "dft", "known_error": "In our tests on 74 crystals, 83 quadrupole couplings of various elements lay typically 10% from the measured ones, and within 25% four times in five, though small ones can be far off."}, "notes": ["The gradients are for atoms at rest. Vzz is the tensor's principal value of largest size. A coupling is the size of eQVzz/h, for the isotope's tabulated quadrupole moment Q (Stone, IAEA, INDC(NDS)-0833, 2021). A site's number counts its element's sites in the structure's order."], "values": {"sites": {"Sr": {"Vzz_1e21_V_per_m2": 0.13, "asymmetry": 0.0, "isotope": "87Sr", "quadrupole_coupling_size_MHz": 0.937, "highest_NQR_line_MHz": 0.156}, "Cu": {"Vzz_1e21_V_per_m2": 0.78, "asymmetry": 0.44, "Vzz_axis": "at right angles to c", "isotope": "63Cu", "quadrupole_coupling_size_MHz": 4.16, "highest_NQR_line_MHz": 2.15}, "P1": {"Vzz_1e21_V_per_m2": null}, "P2": {"Vzz_1e21_V_per_m2": 8.99, "asymmetry": 0.0}}}, "structure": {"cell": {"a": 4.068, "c": 7.412}, "sites": [["Sr", "1a", 0, 0, 0], ["Cu", "4i", 0, 0.5, 0.3276], ["P", "1b", 0, 0, 0.5], ["P", "2h", 0.5, 0.5, 0.1552]], "relaxed_in": "r²SCAN", "starting_structure": "a calculated one from the Alexandria database"}, "ground_state": {"method": "r²SCAN", "program": "dft", "energy_above_hull_meV_per_atom": 9, "magnetic_order": "none"}, "notes_on_the_results": {"notes": ["In 10²¹ V/m², Vzz comes out as −0.06 (asymmetry 0.00) at P1. That isn't given as a value, since it changes much with the k-points.", "By Löwdin's projections, Cu's d orbitals hold 9.74 electrons, and dxy + dx²−y² − (dxz + dyz)/2 − dz² is −0.02, with z along the axis of Vzz. These counts move charge from anions to cations, so they compare only between sites with like neighbours, and to about 0.03 electron. A positive imbalance makes Vzz more positive, but uneven p orbitals, which aren't counted, often outweigh it.", "At Sr and P2, a coarser mesh of k-points may change the gradient by up to a quarter, or by 0.04 × 10²¹ V/m² where it is small."]}, "run_times": {"this_property": ["r²SCAN single point with electric field gradients (8 atoms, 3,150 k-points): 12 s on 16 vCPUs (AMD EPYC).", "r²SCAN single point with electric field gradients (8 atoms, 1,452 k-points): 22 s on 4 vCPUs (AMD EPYC).", "r²SCAN single point (8 atoms, 720 k-points): 24 s on 4 vCPUs (AMD EPYC).", "Together these used 6.3 vCPU-minutes."]}}